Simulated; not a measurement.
{"formula": "Na3Fe2Se4", "space_group": "Pnma", "property": "relaxed structure and formation energy", "method": {"name": "r²SCAN", "program": "dft", "known_error": "On compounds other than oxides and halides in our tests, it missed measured formation enthalpies by 0.06 eV per atom and volumes by 1.6% on average. Its competing phases and elements may have used any of our builds. Put on one zero, their energies agreed within 0.13 meV per atom in nine of ten, but about one magnetic run in fifty ended in another state."}, "notes": ["A learned potential took the relaxation's first steps, and DFT finished it. No distortion of lower symmetry was looked for, except any that an order of spins or orbitals brings, so the crystal may be unstable against one.", "The hull is built from a list of measured and predicted phases of these elements, in the same method. Most of those were relaxed by a learned potential and then loosely by DFT, which in a few left the potential's cell as it was.", "In our tests the cohesive energies of 22 transition metals missed by 0.4 eV per atom on average, and a compound carries its elements' errors in proportion.", "A label such as Na1 counts that element's sites, in the structure's order.", "The formation energy is relative to bcc Na, ferromagnetic bcc Fe and trigonal Se.", "Our list of phases has no other structure of this formula, so none was compared.", "r²SCAN can choose the wrong magnetic order, or give one to a crystal that really has none."], "caution": "Some of these results are doubtful; see the notes after them.", "structure": {"cell": {"a": 6.939, "b": 10.908, "c": 11.189}, "sites": [["Na", "4c", 0.073, 0.25, 0.2402], ["Na", "8d", 0.037, 0.0851, 0.8547], ["Fe", "8d", 0.0437, 0.1188, 0.5298], ["Se", "4c", 0.3029, 0.25, 0.462], ["Se", "4c", 0.3685, 0.25, 0.8363], ["Se", "8d", 0.1731, 0.5572, 0.6319]], "relaxed_in": "r²SCAN", "before_relaxation": {"source": "a measured one from the Crystallography Open Database", "space_group": "Pnma", "cell": {"a": 6.902, "b": 10.994, "c": 11.127}, "sites": [["Na", "4c", 0.074, 0.25, 0.2399], ["Na", "8d", 0.0501, 0.0826, 0.8595], ["Fe", "8d", 0.0476, 0.1213, 0.5317], ["Se", "4c", 0.3068, 0.25, 0.4602], ["Se", "4c", 0.3764, 0.25, 0.8309], ["Se", "8d", 0.1767, 0.5578, 0.6268]]}}, "values": {"formation_energy_eV_per_atom": -0.929, "energy_above_hull_meV_per_atom": 0, "cohesive_energy_eV_per_atom": 3.45, "band_gap_eV": 1.29, "gap_is_direct": false, "least_direct_gap_eV": 1.33, "density_g_per_cm3": 3.89, "volume_Å3_per_atom": 23.53, "magnetic_order": "antiferromagnetic", "kind_of_order_is_decided_in_this_method": true, "net_moment_μB_per_formula_unit": 0.0, "dimensions_of_bonding": 3, "is_polar": false, "nearest_neighbours_Å": {"Fe–Se": 2.4, "Na–Se": 2.93}, "neighbours": {"Na1": "6 Se at 2.94 to 3.06 Å [NaSe₆ octahedron, angles 85 to 94°]", "Na2": "6 Se (5 at 2.93 to 3.17 and 1 at 3.71 Å), 1 Na at 3.60 Å and 3 Fe (1 at 3.65, 1 at 3.68 and 1 at 3.76 Å) [1 more Se at 4.00 Å]", "Fe": "4 Se at 2.40 to 2.45 Å and 2 Fe at 2.74 and 2.86 Å [FeSe₄ tetrahedron, angles 103 to 113°]", "Se1": "2 Fe at 2.42 Å (72° apart) and 4 Na (1 at 2.94, 1 at 2.95 and 2 at 3.17 Å)", "Se2": "2 Fe at 2.40 Å (73° apart) and 4 Na (2 at 2.93 and 2 at 3.03 Å)", "Se3": "2 Fe at 2.41 and 2.45 Å (69° apart) and 5 Na (4 at 2.97 to 3.09 and 1 at 3.71 Å)"}, "shortest_distances_of_other_pairs_Å": {"Na–Na": 3.48, "Na–Fe": 3.55}, "lowest_mixture_of_other_formulas": [{"formula": "Na3FeSe3", "space_group": "P2_1/c", "share_of_atoms": 0.778, "formation_energy_eV_per_atom": -1.036, "structure_is_from": "the Materials Project"}, {"formula": "FeSe", "space_group": "P4/nmm", "share_of_atoms": 0.222, "formation_energy_eV_per_atom": -0.411, "structure_is_from": "the Materials Project"}], "energy_above_that_mixture_meV_per_atom": -32}, "measured": ["Measured at an unlisted temperature: a = 6.902 Å, b = 10.994 Å and c = 11.127 Å (Zeitschrift für Kristallographie 211, 626, 1996; COD 8104144). The relaxed volume is 0.3% larger. In the measured cell, the relaxed fractional coordinates put every atom within 0.11 Å of its measured place.", "Measured: volume 23.45 Å³/atom (diffraction)."], "notes_on_the_results": {"notes": ["Through its 6 Se, Na1 shares faces with 2 Na, edges with 4 Na and 2 Fe, and corners with 8 Na (Na–Se–Na 102 to 145°) and 8 Fe. Through its 6 Se, Na2 shares a face with 1 Na, edges with 5 Na and 3 Fe, and corners with 8 Na (Na–Se–Na 102 to 152°) and 6 Fe. Through its 4 Se, Fe shares edges with 4 Na and 2 Fe, and corners with 10 Na.", "The relaxed crystal is itself among the listed phases, one from the Materials Project, and the Materials Project or the COD lists a sample in its space group.", "Against the structure on which the magnetic orders were first compared, the lowest one's relaxation strains the crystal by up to 1.5% and shifts atoms by up to 0.15 Å.", "The band gap is indirect, from the zone-boundary point k = (0.5, 0.5, 0.5) to Γ. The least direct gap lies at a point near k = (0.13, 0.46, 0). Here k is in the reciprocal axes of the conventional cell.", "Without a U, the gap in r²SCAN of a compound with moments on an open d shell can be several times too narrow."]}, "run_times": {"relaxation_and_ground_state": ["The learned potential PET-OMat, first guess at the structure, which DFT may not use (36 atoms): 7 s on 4 vCPUs (AMD EPYC).", "r²SCAN single point, 38 runs (spin-polarised): from 13 s (36 atoms, 12 k-points) to 1.7 min (36 atoms, 24 k-points, light settings) on 16 vCPUs, summing to 32 min.", "r²SCAN single point (36 atoms, 24 k-points, light settings): 34 s on 4 vCPUs (Intel Xeon).", "r²SCAN relaxation, 5 runs (36 atoms, spin-polarised): from 52 s (12 k-points, 8 steps) to 6.8 min (24 k-points, 7 steps) on 16 vCPUs (Intel Xeon), summing to 12 min.", "r²SCAN single point with band energies, 4 runs (36 atoms, 54 k-points, spin-polarised): from 60 s (bands at 10 k-points) to 1.9 min (bands at 52 k-points) on 16 vCPUs (Intel Xeon), summing to 5.6 min.", "Together these used 13 vCPU-hours."]}}